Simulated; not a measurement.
{"formula": "Ca8P2N3", "space_group": "C2/m", "property": "magnetic moments under pressure", "method": {"name": "r²SCAN, from cells of slightly less and more volume with the shape and atoms relaxed, at 0 K", "program": "dft", "known_error": "In our tests of r²SCAN on three strongly magnetic metals, the net moment's fall with pressure was within 12% of the measured one in two of them, but three times too small in YFe₂, and in 29 crystals whose d ln m/d ln V was 1 or more, another meta-GGA found no magnetic order in half, and typically differed by a factor of two in the rest."}, "caution": "The crystal's structure or ground state is in some doubt; see the notes after the results.", "values": {"log_moment_slope_with_log_volume": 0.04, "hydrostatic_bulk_modulus_GPa": 51.2}, "structure": {"cell": {"a": 14.022, "b": 7.299, "c": 6.265, "beta": 108.95}, "sites": [["Ca", "4i", 0.0934, 0, 0.4033], ["Ca", "4i", 0.3999, 0, 0.5698], ["Ca", "8j", 0.1046, 0.2292, 0.8964], ["P", "4i", 0.2613, 0, 0.8188], ["N", "2a", 0, 0, 0], ["N", "4h", 0, 0.2566, 0.5]], "relaxed_in": "r²SCAN", "starting_structure": "a calculated one from the Alexandria database"}, "ground_state": {"method": "r²SCAN", "program": "dft", "energy_above_hull_meV_per_atom": 106, "magnetic_order": "ferromagnetic", "kind_of_order_is_decided_in_this_method": false}, "notes_on_the_results": {"notes": ["With 2% less and more volume (steps of 0.02 in ln V), and the shape and atoms relaxed, in the same magnetic order, the pressure changes by +1.06 and −0.99 GPa, which is a bulk modulus of 51.2 GPa. Each 1% of volume changes a by 0.31%, b by 0.40% and c by 0.30%, and the angles too.", "The integral of the spin density's size, which is 0.08 μB per atom, changes by −0.09% when squeezed and by +0.07% when stretched, so d ln m/d ln V is 0.04. The net moment doesn't change.", "The remaining notes are on the crystal's structure and ground state.", "The magnetic order is undecided, since a rougher run with opposed spins, which are slight within the atomic spheres, ended near or below parallel spins and wasn't followed up. DFT often gives a metal weak moments that the real one lacks, so this one's may not be real.", "The ground state's bands, in r²SCAN, touch or overlap only slightly, and that functional can close a real gap."]}, "run_times": {"this_property": ["r²SCAN relaxation in a fixed cell, 7 runs (13 atoms, 336 k-points, spin-polarised): from 44 s (2 steps) to 95 s (4 steps) on 16 vCPUs (Intel Xeon), summing to 8.2 min."]}}